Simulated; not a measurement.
{"material": "amorphous SiO₂/largely crystalline HfO₂ with an oxide layer of 50% Tb and 50% Tm", "family": "dipole layers between amorphous silica and largely crystalline hafnia", "design": {"dopant": "Tb", "codopant": "Tm", "share": 50}, "added_cations_1e14_per_cm2": {"Tb": 3.63, "Tm": 3.63}, "method": "Learned potentials made this structure. NEP89 quenched the two films, and PET-MAD relaxed them, and then, with every mass set to 25 u, melted the middle of the stack at 5000 K, held it at 3200 K for 4.5 ps, cooled it to 1400 K in 9 ps and then to 100 K, and relaxed it. r²SCAN in our DFT code at 500 eV (PAW, Γ point, dipole correction) then relaxed it for up to 12 steps, towards 0.12 eV/Å. Atoms tagged 0 stayed where the potentials put them, and those tagged 2 moved as one body. The undoped stacks' and crystalline oxides' values were calculated beforehand in our DFT code, with the same PAW files. A threshold shift is the vacuum step of a blank, which is the same stack with a layer of HfO₂, less this stack's. The learned potential is poor for open 4f shells, so it melted Y in place of Tb, and only the DFT relaxation tells the two apart. There Tb is trivalent, with its 4f electrons held in the core, so their levels are left out of the gap. The learned potential is poor for open 4f shells, so it melted Lu in place of Tm, and only the DFT relaxation tells the two apart. There Tm is trivalent, with its 4f electrons held in the core, so their levels are left out of the gap.", "check_against_measurements": "This method missed its check: for six elements, differences between mean shifts were 0.32 V off, where 0.25 was allowed and predicting no change gives 0.44. That supports a large change's direction, and not its size. The other quantities are unchecked. No measured shift was compared for Tb. No measured shift was compared for Tm.", "limits": "There is no silicon channel, gate metal or fixed charge, and the layer was put at the interface by hand. The potentials have no explicit long-range electrostatics. PET-MAD's energies favour large dipoles more than r²SCAN's do, so it probably exaggerates differences between layers. The slab's free faces can set its gap. The melt's height is fixed by an assumed volume for each oxide, which the added thickness mostly repeats.", "note": "This is one small glass. Its step scatters from glass to glass by 0.6 to 1.2 V, depending on the layer, so only the mean of many is a prediction. A state's shares are as our DFT code divides it among the atoms, and another division would give other shares.", "caution": "Some of these results are doubtful; see the notes after them.", "zero_of_the_shifts": "The blank only adds HfO₂ to HfO₂, which should shift nothing, yet its vacuum step lies 0.26 ± 0.05 V from that of the stack with no layer, for an unknown cause. So the zero of these shifts is unsure by about that much, and those from the blank were mostly more negative than the measured ones.", "threshold_shift_of_all_cells_V": {"mean": -0.295, "standard_error": 0.077, "cells": 128, "mean_from_the_stack_with_no_layer": -0.03}, "r2SCAN": {"vacuum_step_hafnia_less_silica_eV": -0.94, "slab_gap_eV": 4.307, "highest_filled_state_shares": {"O": 0.95, "Si": 0.0, "Hf": 0.04, "Tb": 0.0, "Tm": 0.01}, "lowest_empty_state_shares": {"O": 0.4, "Si": 0.0, "Hf": 0.6, "Tb": 0.0, "Tm": 0.0}, "threshold_shift_V": -0.327, "largest_force_left_eV_per_angstrom": 0.093, "dopants": {"Tb": {"effective_coordination_number": 5.39, "oxygen_bond_angstrom": 2.294, "share_of_its_oxygens_on_Si": 0.32, "share_of_its_oxygens_on_Hf": 0.68}, "Tm": {"effective_coordination_number": 5.54, "oxygen_bond_angstrom": 2.22, "share_of_its_oxygens_on_Si": 0.5, "share_of_its_oxygens_on_Hf": 0.5}}, "Si_O_Si_bridges": 43, "oxygens_on_one_Si": 10, "O_O_bonds": 0}, "structure_from_the_learned_potentials": {"cell_angstrom": [10.5, 10.5, 29.0], "elements": "O O Si O O O O O O Si Si O Si Si Si O O O Si O O O Si O O O Si Si O O Si O O O Si O Si O O Si O O O O O Si O Si O Si Si O O Si Si Si O O O O O Si O O O O Si Si O O O O Hf O O Hf Hf O O Hf O O O Hf O O O O O O O O O Hf O O O Hf Hf O O Hf O Hf O O Hf O Hf O Hf O O O Hf O Hf Hf O O O O O Hf Hf O Hf Hf Hf Hf O O O O O O Hf O O O O Hf O O Tb O O Tm O Tm O O Tb O Tb O Tb O O O O Tm Tm O", "tags": "01111011100000101111101111100001011011100010001001100011011011101101010121122121111122211211222211222111122221212111122222112112111111221122222211111111111111111111", "positions_angstrom": [[4.499, 5.243, 7.967], [1.975, 2.129, 9.413], [8.258, 8.95, 14.507], [9.5, 10.013, 14.804], [3.098, 6.052, 12.99], [5.368, 9.921, 7.797], [0.5, 7.516, 16.086], [10.155, 8.777, 11.239], [1.134, 9.509, 13.35], [0.792, 3.009, 8.618], [7.914, 2.068, 6.344], [8.447, 5.785, 8.477], [2.76, 0.124, 5.603], [0.438, 2.083, 5.833], [7.836, 6.103, 9.958], [2.792, 8.955, 5.19], [3.799, 1.447, 11.086], [7.938, 7.638, 10.471], [0.6, 10.438, 14.555], [6.255, 5.762, 9.919], [1.016, 5.599, 11.104], [0.823, 3.657, 5.448], [1.128, 9.192, 11.738], [6.191, 0.873, 9.814], [7.886, 10.087, 11.423], [7.064, 2.04, 11.969], [2.631, 0.824, 10.158], [3.788, 9.513, 7.991], [1.086, 4.467, 7.899], [6.609, 2.054, 5.338], [2.963, 7.455, 6.021], [3.58, 6.116, 10.334], [4.731, 3.863, 5.713], [10.149, 3.687, 12.408], [4.736, 5.238, 9.601], [4.02, 1.155, 5.185], [3.996, 2.984, 11.543], [6.809, 4.736, 12.89], [2.115, 7.958, 11.468], [8.201, 5.135, 7.02], [9.337, 1.757, 5.59], [6.716, 5.608, 6.451], [2.579, 3.556, 11.929], [8.079, 3.522, 7.048], [2.84, 0.066, 7.222], [6.01, 0.874, 8.213], [7.604, 2.884, 14.391], [5.057, 2.26, 5.871], [9.622, 5.495, 6.25], [10.288, 4.506, 11.031], [6.571, 3.104, 13.112], [3.342, 8.028, 7.498], [1.396, 0.926, 5.143], [5.08, 5.308, 6.438], [2.453, 6.344, 11.517], [5.446, 9.267, 13.469], [7.493, 1.018, 7.534], [2.506, 7.395, 19.609], [4.927, 3.041, 12.928], [1.676, 6.366, 6.038], [4.696, 3.768, 10.292], [6.608, 0.6, 11.365], [10.262, 3.456, 9.774], [4.261, 6.503, 5.64], [3.358, 10.006, 9.484], [8.842, 5.315, 10.983], [0.707, 5.04, 6.387], [8.587, 8.642, 11.548], [0.707, 1.94, 7.415], [1.479, 0.111, 11.055], [5.08, 1.998, 7.484], [5.475, 10.42, 12.315], [8.997, 4.684, 22.318], [5.277, 10.199, 20.154], [8.4, 2.108, 19.026], [3.745, 2.098, 23.423], [7.245, 2.099, 23.425], [7.012, 3.624, 17.404], [5.494, 6.047, 23.798], [6.659, 5.562, 16.667], [10.245, 0.66, 17.638], [4.028, 8.593, 17.417], [9.054, 7.507, 20.35], [0.236, 0.281, 19.638], [0.241, 8.821, 22.042], [8.998, 3.242, 23.848], [3.745, 8.82, 22.039], [5.842, 2.123, 19.573], [9.046, 4.356, 20.207], [3.749, 6.099, 21.84], [5.483, 4.671, 20.274], [5.807, 7.053, 15.585], [7.239, 8.819, 22.04], [8.99, 9.933, 22.325], [7.243, 6.1, 21.84], [8.99, 0.799, 23.798], [1.974, 4.808, 20.186], [0.429, 7.17, 19.921], [5.493, 9.937, 22.328], [7.249, 3.57, 22.032], [1.994, 3.24, 23.841], [0.329, 3.873, 19.35], [5.074, 7.491, 19.932], [7.188, 3.772, 19.387], [0.194, 3.525, 17.35], [0.245, 6.101, 21.838], [5.498, 4.687, 22.317], [5.494, 0.802, 23.804], [0.242, 7.344, 23.428], [8.893, 10.256, 20.231], [3.743, 7.345, 23.428], [3.43, 0.489, 18.314], [8.989, 8.488, 23.852], [8.573, 5.423, 15.872], [0.206, 5.574, 16.415], [2.072, 10.027, 20.278], [7.178, 7.343, 19.89], [0.243, 2.097, 23.422], [1.993, 6.045, 23.794], [3.747, 3.569, 22.03], [1.993, 0.798, 23.795], [0.241, 0.85, 21.839], [7.085, 8.863, 18.603], [7.145, 0.417, 19.318], [7.24, 7.344, 23.429], [7.33, 5.856, 18.616], [3.708, 4.312, 16.612], [1.993, 9.932, 22.323], [3.724, 9.043, 19.337], [3.897, 5.842, 19.655], [8.154, 8.284, 15.973], [0.292, 4.832, 14.609], [3.417, 3.17, 18.302], [4.74, 5.599, 17.86], [3.751, 0.85, 21.841], [1.993, 8.488, 23.851], [3.893, 1.76, 19.691], [0.325, 8.86, 18.831], [7.24, 0.85, 21.842], [0.245, 3.57, 22.028], [5.49, 8.491, 23.857], [1.997, 4.684, 22.317], [8.994, 6.047, 23.796], [5.496, 3.244, 23.843], [2.726, 8.042, 15.768], [6.821, 9.713, 14.394], [8.539, 8.116, 13.137], [9.928, 9.088, 16.962], [0.589, 1.521, 14.555], [6.032, 9.062, 16.528], [7.089, 0.502, 17.256], [5.646, 7.835, 12.812], [1.524, 3.332, 13.725], [1.274, 2.055, 19.446], [8.439, 2.104, 16.754], [5.279, 4.568, 15.427], [1.78, 1.636, 17.055], [2.365, 5.744, 16.322], [4.334, 9.292, 14.66], [1.429, 9.976, 15.895], [0.139, 5.84, 18.512], [8.799, 4.667, 13.824], [5.173, 5.998, 13.66], [2.714, 2.909, 15.581]]}, "structure_after_r2SCAN": {"cell_angstrom": [10.5, 10.5, 29.0], "elements": "O O Si O O O O O O Si Si O Si Si Si O O O Si O O O Si O O O Si Si O O Si O O O Si O Si O O Si O O O O O Si O Si O Si Si O O Si Si Si O O O O O Si O O O O Si Si O O O O Hf O O Hf Hf O O Hf O O O Hf O O O O O O O O O Hf O O O Hf Hf O O Hf O Hf O O Hf O Hf O Hf O O O Hf O Hf Hf O O O O O Hf Hf O Hf Hf Hf Hf O O O O O O Hf O O O O Hf O O Tb O O Tm O Tm O O Tb O Tb O Tb O O O O Tm Tm O", "tags": "01111011100000101111101111100001011011100010001001100011011011101101010121122121111122211211222211222111122221212111122222112112111111221122222211111111111111111111", "positions_angstrom": [[4.499, 5.243, 7.967], [1.941, 2.142, 9.42], [8.01, 8.957, 14.316], [9.267, 10.024, 14.501], [2.821, 6.147, 12.968], [5.368, 9.921, 7.797], [0.208, 7.568, 15.833], [10.021, 8.759, 11.157], [1.032, 9.428, 13.238], [0.792, 3.009, 8.618], [7.914, 2.068, 6.344], [8.447, 5.785, 8.477], [2.76, 0.124, 5.603], [0.438, 2.083, 5.833], [7.751, 6.131, 9.905], [2.792, 8.955, 5.19], [3.65, 1.449, 11.112], [7.819, 7.688, 10.328], [0.378, 10.442, 14.332], [6.19, 5.759, 9.882], [0.873, 5.589, 10.994], [0.823, 3.657, 5.448], [1.009, 9.151, 11.615], [6.138, 0.954, 9.791], [7.798, 10.116, 11.384], [6.932, 2.043, 11.966], [2.559, 0.799, 10.133], [3.788, 9.513, 7.991], [1.086, 4.467, 7.899], [6.609, 2.054, 5.338], [2.963, 7.455, 6.021], [3.517, 6.047, 10.345], [4.731, 3.863, 5.713], [9.972, 3.64, 12.266], [4.688, 5.202, 9.593], [4.02, 1.155, 5.185], [3.881, 2.992, 11.492], [6.569, 4.73, 12.73], [1.984, 7.934, 11.267], [8.201, 5.135, 7.02], [9.337, 1.757, 5.59], [6.716, 5.608, 6.451], [2.506, 3.7, 11.802], [8.079, 3.522, 7.048], [2.84, 0.066, 7.222], [6.01, 0.874, 8.213], [7.408, 2.968, 14.326], [5.057, 2.26, 5.871], [9.622, 5.495, 6.25], [10.152, 4.496, 10.928], [6.375, 3.121, 13.059], [3.342, 8.028, 7.498], [1.396, 0.926, 5.143], [5.08, 5.308, 6.438], [2.3, 6.325, 11.429], [5.214, 9.26, 13.245], [7.493, 1.018, 7.534], [2.041, 7.494, 19.293], [4.747, 2.99, 12.909], [1.676, 6.366, 6.038], [4.673, 3.723, 10.262], [6.517, 0.621, 11.322], [10.156, 3.456, 9.672], [4.261, 6.503, 5.64], [3.342, 10.01, 9.476], [8.724, 5.356, 10.979], [0.707, 5.04, 6.387], [8.453, 8.649, 11.447], [0.707, 1.94, 7.415], [1.355, 0.073, 10.942], [5.08, 1.998, 7.484], [5.306, 10.41, 12.108], [8.515, 4.788, 22.062], [4.79, 10.322, 19.904], [7.973, 2.207, 18.822], [3.263, 2.201, 23.167], [6.763, 2.202, 23.169], [6.595, 3.722, 17.199], [5.012, 6.15, 23.542], [6.372, 5.653, 16.45], [9.826, 0.754, 17.39], [3.645, 8.685, 17.14], [8.586, 7.611, 20.113], [-0.232, 0.391, 19.4], [-0.241, 8.925, 21.786], [8.516, 3.346, 23.591], [3.263, 8.924, 21.782], [5.409, 2.226, 19.348], [8.588, 4.462, 19.968], [3.267, 6.202, 21.583], [5.028, 4.79, 20.028], [5.53, 7.14, 15.358], [6.757, 8.923, 21.784], [8.508, 10.037, 22.069], [6.761, 6.204, 21.583], [8.508, 0.902, 23.541], [1.483, 4.928, 19.935], [-0.038, 7.244, 19.685], [5.011, 10.04, 22.072], [6.768, 3.674, 21.775], [1.512, 3.343, 23.585], [-0.134, 3.963, 19.106], [4.594, 7.599, 19.704], [6.735, 3.867, 19.174], [-0.218, 3.592, 17.103], [-0.237, 6.204, 21.582], [5.016, 4.79, 22.06], [5.012, 0.905, 23.548], [-0.24, 7.447, 23.172], [8.423, 10.353, 19.983], [3.262, 7.448, 23.172], [2.999, 0.606, 18.065], [8.507, 8.592, 23.596], [8.288, 5.492, 15.64], [-0.103, 5.644, 16.195], [1.625, 10.146, 20.02], [6.708, 7.446, 19.658], [-0.239, 2.201, 23.165], [1.511, 6.148, 23.538], [3.265, 3.672, 21.773], [1.511, 0.902, 23.538], [-0.241, 0.953, 21.582], [6.582, 8.965, 18.378], [6.69, 0.523, 19.071], [6.758, 7.448, 23.173], [6.933, 5.968, 18.392], [3.424, 4.372, 16.444], [1.511, 10.035, 22.066], [3.271, 9.129, 19.053], [3.438, 5.939, 19.382], [7.873, 8.373, 15.808], [0.066, 4.939, 14.377], [3.028, 3.313, 18.159], [4.39, 5.73, 17.633], [3.269, 0.953, 21.584], [1.511, 8.591, 23.594], [3.462, 1.827, 19.49], [-0.134, 8.959, 18.648], [6.759, 0.954, 21.585], [-0.237, 3.673, 21.771], [5.008, 8.595, 23.6], [1.515, 4.787, 22.06], [8.512, 6.15, 23.54], [5.014, 3.348, 23.586], [2.417, 8.04, 15.448], [6.58, 9.715, 14.167], [8.315, 8.041, 12.998], [9.664, 9.165, 16.718], [0.419, 1.516, 14.25], [5.678, 9.165, 16.299], [6.653, 0.62, 17.02], [5.419, 7.836, 12.578], [1.338, 3.402, 13.563], [0.828, 2.158, 19.211], [8.062, 2.222, 16.529], [4.987, 4.643, 15.232], [1.395, 1.72, 16.848], [2.045, 5.769, 16.16], [4.075, 9.327, 14.393], [1.116, 10.025, 15.735], [-0.327, 5.93, 18.264], [8.601, 4.778, 13.57], [4.937, 6.024, 13.484], [2.449, 2.961, 15.419]]}, "notes_on_the_results": {"known_limit": "Where our DFT code holds a lanthanide's 4f shell in the core, it uses pslibrary's PAW files with an added f projector. That projector was set by agreement with VASP, so a repeat in VASP isn't wholly independent. "}, "run_times": ["melt and quench of 2 cells with the learned potential PET-MAD, 64 runs (164 atoms): 1,967 to 5,433 s each on 4 vCPUs (AMD EPYC, Intel Xeon).", "r²SCAN relaxation in our DFT code, 128 runs (164 atoms): 155 to 978 s each on 16 vCPUs (AMD EPYC, Intel Xeon).", "HSE06 single point in our DFT code, 4 runs (164 atoms): 608 to 1,750 s each on 16 vCPUs (AMD EPYC, Intel Xeon)."]}